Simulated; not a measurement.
{"series": "Ions by the loss of OSiH3 from Al(OSiH3)X, in the gas", "what_changes": "the ligand X", "about": "These values are gathered from the members' own records, and the series may have further members that aren't given here. A pair of members is compared in the methods that have both. The methods disagree on it if two put it in opposite orders, each by more than any stated margin, and it's otherwise too close to tell if one is within that margin. Signs are counted likewise. A percentage is null where the mean size is within the margin. Agreement between methods doesn't show that they're right.", "quantities": [{"quantity": "the threshold at 0 K of dissociative attachment, with the electron on what is lost, in eV", "methods_and_checks": ["A threshold is the least energy that an electron has to bring for the parts at rest, with no barrier or resonance calculated, and a negative one means that the step gives out energy. Single points in PySCF, in a triple-zeta basis with diffuse functions (quadruple zeta for CCSD(T)), on ωB97X-D3(BJ) structures, with a shared spin–orbit shift and, unless the value is vertical, zero-point energy. A member may never have been made. Each ion has the lowest form that any start reached. Other isomers weren't searched for, and may lie lower. Thresholds of attachment aren't checked against measurements."], "members": [{"member": "e⁻ + AlH(OSiH3) → AlH + SiH3O⁻ (X = H)", "ωB97M-V": 0.96, "PBE0-D3(BJ)": 1.22, "r²SCAN-D4": 1.37, "B2GP-PLYP-D3(BJ)": 1.22, "CCSD(T)": 1.08}, {"member": "e⁻ + AlMe(OSiH3) → AlMe + SiH3O⁻ (X = Me)", "ωB97M-V": 0.93, "PBE0-D3(BJ)": 1.17, "r²SCAN-D4": 1.31, "B2GP-PLYP-D3(BJ)": 1.17, "CCSD(T)": 1.03}, {"member": "e⁻ + AlCl(OSiH3) → AlCl + SiH3O⁻ (X = Cl)", "ωB97M-V": 0.3, "PBE0-D3(BJ)": 0.6, "r²SCAN-D4": 0.74, "B2GP-PLYP-D3(BJ)": 0.6, "CCSD(T)": 0.48}], "agreement": {"margin": 0.05, "all methods": {"on_each_member's_sign": {"agree": 3, "disagree": 0}, "on_each_pair's_order": {"agree": 2, "disagree": 0, "too_close_to_tell": 1}}, "PBE0-D3(BJ) against ωB97M-V": {"on_each_member's_sign": {"agree": 3, "disagree": 0}, "on_each_pair's_order": {"agree": 2, "disagree": 0, "too_close_to_tell": 1}, "mean_difference": 0.267, "mean_absolute_difference_as_percent_of_the_mean_size": 36.5, "mean_absolute_difference_in_changes_between_members_as_percent_of_their_mean_size": 9.1}, "r²SCAN-D4 against ωB97M-V": {"on_each_member's_sign": {"agree": 3, "disagree": 0}, "on_each_pair's_order": {"agree": 2, "disagree": 0, "too_close_to_tell": 1}, "mean_difference": 0.41, "mean_absolute_difference_as_percent_of_the_mean_size": 56.2, "mean_absolute_difference_in_changes_between_members_as_percent_of_their_mean_size": 9.1}, "B2GP-PLYP-D3(BJ) against ωB97M-V": {"on_each_member's_sign": {"agree": 3, "disagree": 0}, "on_each_pair's_order": {"agree": 2, "disagree": 0, "too_close_to_tell": 1}, "mean_difference": 0.267, "mean_absolute_difference_as_percent_of_the_mean_size": 36.5, "mean_absolute_difference_in_changes_between_members_as_percent_of_their_mean_size": 9.1}, "CCSD(T) against ωB97M-V": {"on_each_member's_sign": {"agree": 3, "disagree": 0}, "on_each_pair's_order": {"agree": 2, "disagree": 0, "too_close_to_tell": 1}, "mean_difference": 0.133, "mean_absolute_difference_as_percent_of_the_mean_size": 18.3, "mean_absolute_difference_in_changes_between_members_as_percent_of_their_mean_size": 12.1}}}, {"quantity": "the threshold at 0 K of dissociative ionisation, in eV", "methods_and_checks": ["A threshold is the least energy that an electron has to bring for the parts at rest, with no barrier or resonance calculated, and a negative one means that the step gives out energy. Single points in PySCF, in a triple-zeta basis with diffuse functions (quadruple zeta for CCSD(T)), on ωB97X-D3(BJ) structures, with a shared spin–orbit shift and, unless the value is vertical, zero-point energy. A member may never have been made. Each ion has the lowest form that any start reached. Other isomers weren't searched for, and may lie lower. The check that follows covers only the members that are marked as within it. On 16 measured thresholds of dissociative ionisation (of halomethanes, three hydrides and three carbonyls), ωB97M-V is off by a mean of 0.25 eV (2.1%), which passes the limit of 3% that was set beforehand, as do its trends."], "members": [{"member": "e⁻ + AlH(OSiH3) → AlH⁺ + SiH3O + 2 e⁻ (X = H)", "ωB97M-V": 12.33, "PBE0-D3(BJ)": 12.4, "r²SCAN-D4": 12.46, "B2GP-PLYP-D3(BJ)": 12.54, "CCSD(T)": 12.64}, {"member": "e⁻ + AlMe(OSiH3) → AlMe⁺ + SiH3O + 2 e⁻ (X = Me)", "ωB97M-V": 11.83, "PBE0-D3(BJ)": 11.87, "r²SCAN-D4": 11.95, "B2GP-PLYP-D3(BJ)": 12.05, "CCSD(T)": 12.14}, {"member": "e⁻ + AlCl(OSiH3) → AlCl⁺ + SiH3O + 2 e⁻ (X = Cl)", "ωB97M-V": 12.76, "PBE0-D3(BJ)": 12.78, "r²SCAN-D4": 12.8, "B2GP-PLYP-D3(BJ)": 12.93, "CCSD(T)": 12.99}], "agreement": {"margin": 0.05, "all methods": {"on_each_member's_sign": {"agree": 3, "disagree": 0}, "on_each_pair's_order": {"agree": 3, "disagree": 0}}, "PBE0-D3(BJ) against ωB97M-V": {"on_each_member's_sign": {"agree": 3, "disagree": 0}, "on_each_pair's_order": {"agree": 3, "disagree": 0}, "mean_difference": 0.0433, "mean_absolute_difference_as_percent_of_the_mean_size": 0.4, "mean_absolute_difference_in_changes_between_members_as_percent_of_their_mean_size": 5.4}, "r²SCAN-D4 against ωB97M-V": {"on_each_member's_sign": {"agree": 3, "disagree": 0}, "on_each_pair's_order": {"agree": 3, "disagree": 0}, "mean_difference": 0.0967, "mean_absolute_difference_as_percent_of_the_mean_size": 0.8, "mean_absolute_difference_in_changes_between_members_as_percent_of_their_mean_size": 9.7}, "B2GP-PLYP-D3(BJ) against ωB97M-V": {"on_each_member's_sign": {"agree": 3, "disagree": 0}, "on_each_pair's_order": {"agree": 3, "disagree": 0}, "mean_difference": 0.2, "mean_absolute_difference_as_percent_of_the_mean_size": 1.6, "mean_absolute_difference_in_changes_between_members_as_percent_of_their_mean_size": 5.4}, "CCSD(T) against ωB97M-V": {"on_each_member's_sign": {"agree": 3, "disagree": 0}, "on_each_pair's_order": {"agree": 3, "disagree": 0}, "mean_difference": 0.283, "mean_absolute_difference_as_percent_of_the_mean_size": 2.3, "mean_absolute_difference_in_changes_between_members_as_percent_of_their_mean_size": 8.6}}}, {"quantity": "the threshold at 0 K of dissociative attachment, with the electron on what remains, in eV", "methods_and_checks": ["A threshold is the least energy that an electron has to bring for the parts at rest, with no barrier or resonance calculated, and a negative one means that the step gives out energy. Single points in PySCF, in a triple-zeta basis with diffuse functions (quadruple zeta for CCSD(T)), on ωB97X-D3(BJ) structures, with a shared spin–orbit shift and, unless the value is vertical, zero-point energy. A member may never have been made. Each ion has the lowest form that any start reached. Other isomers weren't searched for, and may lie lower. Thresholds of attachment aren't checked against measurements."], "members": [{"member": "e⁻ + AlH(OSiH3) → AlH⁻ + SiH3O (X = H)", "ωB97M-V": 4.07, "PBE0-D3(BJ)": 3.95, "r²SCAN-D4": 4.03, "B2GP-PLYP-D3(BJ)": 4.31, "CCSD(T)": 4.14}, {"member": "e⁻ + AlCl(OSiH3) → AlCl⁻ + SiH3O (X = Cl)", "ωB97M-V": 3.46, "PBE0-D3(BJ)": 3.38, "r²SCAN-D4": 3.5, "B2GP-PLYP-D3(BJ)": 3.71, "CCSD(T)": 3.6}], "agreement": {"margin": 0.05, "all methods": {"on_each_member's_sign": {"agree": 2, "disagree": 0}, "on_each_pair's_order": {"agree": 1, "disagree": 0}}, "PBE0-D3(BJ) against ωB97M-V": {"on_each_member's_sign": {"agree": 2, "disagree": 0}, "on_each_pair's_order": {"agree": 1, "disagree": 0}, "mean_difference": -0.1, "mean_absolute_difference_as_percent_of_the_mean_size": 2.7, "mean_absolute_difference_in_changes_between_members_as_percent_of_their_mean_size": 6.6}, "r²SCAN-D4 against ωB97M-V": {"on_each_member's_sign": {"agree": 2, "disagree": 0}, "on_each_pair's_order": {"agree": 1, "disagree": 0}, "mean_difference": 0.0, "mean_absolute_difference_as_percent_of_the_mean_size": 1.1, "mean_absolute_difference_in_changes_between_members_as_percent_of_their_mean_size": 13.1}, "B2GP-PLYP-D3(BJ) against ωB97M-V": {"on_each_member's_sign": {"agree": 2, "disagree": 0}, "on_each_pair's_order": {"agree": 1, "disagree": 0}, "mean_difference": 0.245, "mean_absolute_difference_as_percent_of_the_mean_size": 6.5, "mean_absolute_difference_in_changes_between_members_as_percent_of_their_mean_size": 1.6}, "CCSD(T) against ωB97M-V": {"on_each_member's_sign": {"agree": 2, "disagree": 0}, "on_each_pair's_order": {"agree": 1, "disagree": 0}, "mean_difference": 0.105, "mean_absolute_difference_as_percent_of_the_mean_size": 2.8, "mean_absolute_difference_in_changes_between_members_as_percent_of_their_mean_size": 11.5}}}]}